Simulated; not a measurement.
{"compound": "W(C4H6)(C5H5)(allyl)", "formula": "C12H16W", "g_per_mol": 344.1, "ligands_with_charges_guessed_from_their_bond_lengths": {"C4H6": "C=CC=C, bound by 4 C in the start", "C5H5": "c1cc[cH-]c1, bound by 5 C in the start", "allyl": "C=C[CH2-], bound by 3 C in the start"}, "crystal": "This packing is hypothetical. The start is the measured structure of Mo(C4H6)(C5H5)(allyl) (at 153 K, Li-Sheng Wang et al., 1997, doi:10.1021/ja964078k; COD 4116974), with its Mo replaced by W. A real crystal of the compound, if there is one, may pack or join in another way, which would probably make it less volatile. As it's used here, it's in P2_1/c and is made of molecules, with 4 C12H16W in a primitive cell.", "method": "Plane-wave PAW DFT in VASP 6.6.1, at 520 eV, without spin–orbit coupling. rev-vdW-DF2 relaxed the crystal, with its cell and in its starting symmetry unless a mode at Γ proved clearly unstable, and the free molecule. r²SCAN-D4, r²SCAN+rVV10 and, in all but the dearest crystals, PBE0-D4 are single points on those structures. The compound is taken to stay this crystal and to evaporate whole: melting, other crystal forms, the loss of a ligand and decomposition weren't calculated, so a value doesn't show that it can be sublimed. Each molecule is in a cube that keeps it over 9 Å from its images, with a dipole correction. The crystal's k-mesh is 2×2×2 for its energies, in a primitive cell of 7.4×11.9×12.2 Å, and repeats over at least 10.5 Å for its relaxation. PBE0's exact exchange is cut off at 7 Å in both phases. No larger or smaller molecule was tried in the vapour. Its vibrations weren't calculated, so it has no vapour pressure, and the crystal's stability is untested.", "known_errors": ["In a check against measurements, rev-vdW-DF2 met our marks for enthalpies and temperatures, but missed our mark for changes between like compounds. They're mostly halides, carbonyls, cyclopentadienyls and β-diketonates, with no amide or alkoxide. Some vibrations, single points and gases' shapes were redone after its first scores.", "On 69 measured crystals the enthalpy's mean error was 13% in rev-vdW-DF2, 13% in r²SCAN-D4, 19% in r²SCAN+rVV10 and 11% in PBE0-D4, with biases of +8%, +3%, +17% and +3%. Part of that is the measurements', as two of one compound differ by 13% on average, in the 39 that have several. In rev-vdW-DF2 the change between 92 like pairs was off by 14 kJ/mol (81% of its mean size), with the right sign in 40 of the 53 changes of 10 kJ/mol or more.", "On 29, the kelvins at which a measured pressure is reached were off by 8%, 12%, 8% and 12%, in that order of methods, and the pressures by a mean 1.0, 1.6, 1.0 and 1.7 powers of ten. For the 16 metal-organics, hypothetical packings included, log10 of the calculated pressure over the measured one averaged +1.2, +1.9, +0.1 and +2.4, and 9 M(acac)3's entropies of sublimation were 12 to 20% too high, which r²SCAN+rVV10's high enthalpies offset.", "Hypothetical packings were off by 24% in 25 enthalpies and 15% in 6 temperatures, in rev-vdW-DF2. The worst temperature, ZrBr4's, was off by -44%.", "A second DFT program, our DFT code, repeated 44 early crystals' static energies on the same structures. It differed by a mean 1.5% in r²SCAN+rVV10, but was always lower in rev-vdW-DF2: by 4 to 7% for compounds with carbon, and by up to 18% for halides.", "In small crystals, 680 eV (six tested) or finer grids (five) moved the static energies by 0.6% at most. Another 3 Å on the least vacuum and the mesh's least repeat (eleven) moved them by up to 0.3%, or 2% in SbI3. A larger cell for the vibrations moved six crystals' entropies by up to 1.6%, and their lowest optical modes by up to 7%, but in 39 whose first cell had forces of over 0.04 eV/Å it moved the entropy by up to 6%, and in 17 of those a low mode by 10 to 58%. ", "For a random 30 early molecules of over 35 atoms, a longer search of the gas's shapes, from another seed, gained at most 0.6 kJ/mol (0.3% of the static energy). "], "spin": {"net_unpaired_electrons": "0", "about": "No other spin of the crystal's own molecule was calculated."}, "sublimation": [{"change": "W(C4H6)(C5H5)(allyl), crystal → W(C4H6)(C5H5)(allyl), gas", "static_energy_kJ_per_mol": {"rev-vdW-DF2": 97.1, "r²SCAN-D4": 89.7, "r²SCAN+rVV10": 103.9, "PBE0-D4": 87.9, "range": "16.0 kJ/mol, 17% of their mean size"}, "enthalpy_at_298_K_kJ_per_mol_guessed_as_2RT_less": {"rev-vdW-DF2": 92.2, "r²SCAN-D4": 84.8, "r²SCAN+rVV10": 99.0, "PBE0-D4": 82.9, "range": "16.1 kJ/mol, 18% of their mean size"}}], "parts_of_the_first_static_energy_kJ_per_mol": {"parting_the_rigid_molecules_in_rev-vdW-DF2": 104.7, "their_relaxing_in_the_gas_in_rev-vdW-DF2": -7.5, "the_D4_term_of_r²SCAN-D4": 58.3, "the_D4_term_of_PBE0-D4": 97.2}, "in_rev-vdW-DF2": {"mean_bonds_Å": {"relaxed_crystal": {"W–C": 2.304}, "gas": {"W–C": 2.3}}, "crystal": {"density_g_per_cm3": 2.308, "short_contacts_between_molecules_Å": {"C···H": 2.61, "H···H": 2.18, "C···C": 3.43}, "space_group": "P2_1/c", "hall_symbol": "-P 2ybc", "cell_Å_and_degrees": [12.229, 7.374, 11.873, 90.0, 112.334, 90.0], "fractional_sites": "W 0.2508 0.1562 0.7458; C 0.4422 0.2118 0.8675; C 0.3688 0.2096 0.6405; C 0.1627 0.9304 0.6154; C 0.2510 0.9291 0.8720; C 0.4084 0.3074 0.7538; C 0.2798 0.8639 0.6826; C 0.3236 0.8630 0.8099; C 0.0609 0.2109 0.7348; C 0.0750 0.3061 0.6353; C 0.1399 0.2918 0.8457; C 0.1618 0.4428 0.6852; C 0.2022 0.4336 0.8151; H 0.4600 0.2945 0.9492; H 0.4987 0.0915 0.8835; H 0.4174 0.0890 0.6320; H 0.3357 0.2911 0.5573; H 0.0909 0.8797 0.6411; H 0.1374 0.9452 0.5169; H 0.2946 0.9418 0.9711; H 0.1599 0.8783 0.8423; H 0.3993 0.4553 0.7525; H 0.3409 0.8333 0.6377; H 0.4173 0.8324 0.8592; H 0.0000 0.1000 0.7275; H 0.0256 0.2808 0.5389; H 0.1518 0.2530 0.9379; H 0.1939 0.5369 0.6342; H 0.2707 0.5183 0.8790"}, "gas": {"W(C4H6)(C5H5)(allyl)": {"search": "The learned potential OrbMol-v2 relaxed 24 shaken starts, with any groups turned, and no other isomer tried. DFT relaxed the shape that it has in the crystal's start, and the potential's lowest. They ended within 0.3 kJ/mol. One ring was then turned halfway to its next atom and it was relaxed again, which lowered it by 6.7 kJ/mol.", "ligand_atoms_at_bonding_distance": "W has 12 C", "dipole_D": 1.28, "structure_Å": "W 0.010 -0.055 0.019; C -0.919 -1.600 1.388; C 1.534 -1.190 1.249; C 1.369 -0.263 -1.750; C -1.392 -0.725 -1.594; C 0.292 -1.085 1.962; C 0.889 -1.601 -1.536; C -0.484 -1.831 -1.459; C -1.081 1.986 -0.616; C 0.304 2.218 -0.694; C -1.406 1.599 0.726; C 0.882 1.982 0.597; C -0.192 1.655 1.495; H -1.849 -1.351 1.908; H -0.928 -2.606 0.960; H 1.822 -2.146 0.805; H 2.384 -0.643 1.670; H 0.929 0.292 -2.589; H 2.447 -0.108 -1.652; H -2.445 -0.926 -1.376; H -1.251 -0.073 -2.466; H 0.242 -0.481 2.868; H 1.573 -2.412 -1.277; H -0.835 -2.815 -1.141; H -1.783 2.044 -1.443; H 0.855 2.485 -1.592; H -2.402 1.394 1.109; H 1.926 2.118 0.865; H -0.113 1.543 2.571"}}}, "run_times": ["r²SCAN single point on a molecule, to choose its spin, in VASP (29 atoms): 212 s on 16 vCPUs (AMD EPYC).", "rev-vdW-DF2 relaxation of a crystal and its cell in VASP (116 atoms): 978 s on 16 vCPUs (AMD EPYC).", "single points on a crystal, up to r²SCAN+rVV10, in VASP (116 atoms): 481 s on 16 vCPUs (AMD EPYC).", "single points on a crystal, up to PBE0, in VASP (116 atoms): 3,533 s on 16 vCPUs (AMD EPYC).", "rev-vdW-DF2 single point on a molecule in its crystal's shape, in VASP (29 atoms): 113 s on 16 vCPUs (AMD EPYC).", "a search of a molecule's shapes, with the learned potential OrbMol-v2 (29 atoms): 79 s on 8 vCPUs (Intel Xeon).", "rev-vdW-DF2 relaxation of a molecule in VASP, 3 runs (29 atoms): 492 to 709 s each on 16 vCPUs (AMD EPYC).", "single points on a molecule, up to r²SCAN+rVV10, in VASP (29 atoms): 242 s on 16 vCPUs (Intel Xeon).", "single points on a molecule, up to PBE0, in VASP (29 atoms): 237 s on 16 vCPUs (AMD EPYC)."]}